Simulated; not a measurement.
{"step": "SiBr3* → SiBr2* + Br*", "face": "tetragonal MoSi₂(112)", "about": "Part of a network of reactions for the thermal atomic layer deposition of MoSi2 on itself. The slab was cut from the crystal at rev-vdW-DF2's lattice (a = 3.215, c = 7.867 Å), and is 8.3 Å thick, with its lowest 57% of atoms held and Si outermost. In rev-vdW-DF2 it had the lowest surface energy of 19 endings of 9 low-index faces that aren't polar, each in its smallest cell, at chemical potentials midway between those of the film's equilibria with its two neighbouring solids. In rev-vdW-DF2's tests of this slab with Cl, CO and an adatom, a finer k-mesh than the energies' moved an energy of adsorption by up to 0.02 eV (1.8%), a wider cell (where the site was the same) by 0.03 eV (2.3%), and more held layers by 0.09 eV (7.4%), where the percentages are of those energies' mean size. Its outer atoms shift off their symmetric places, in patterns that lie within 0.02 eV a cell of one another. The film is taken to be this form of the crystal, though it may grow in another, or be amorphous.", "method": "Plane-wave PAW DFT in our DFT code. rev-vdW-DF2 made the structures and vibrations, from starts that learned potentials proposed, and r²SCAN+rVV10, optB88-vdW and RPBE are single points on those structures. optB88-vdW is close kin to rev-vdW-DF2, so their agreement shows little, and RPBE has no dispersion, so it binds large fragments too weakly. A star marks what is adsorbed. Each fragment is alone in its cell on a clean face, where a film that grows is crowded and rough. Energies are electronic, with no zero-point energy unless they say so. The slab is Mo24Si60, with its lowest 48 atoms held, in a cell of 1.24 nm² by 25 Å, with a dipole correction. Its k-mesh is 2×2 shifted for structures and 3×3 for energies, which are extrapolated from a Gaussian smearing of 0.2 eV. Each energy had a search for lower electronic states. rev-vdW-DF2's also tested for a magnet, and the other methods have spin only where it found one. Wavenumbers are with the slab held still, so by the reduced mass the stretch of a bond to one of its atoms is too low, by up to about half where that atom is much the lighter. Reactants and products are each at their lowest found, and apart, from runs that aren't among those timed here. Atoms count as bonded within 1.22 times the sum of their covalent radii plus 0.1 Å, and hollows of different stacking aren't told apart.", "search": "The learned potential PET-MAD began 18 scans and 40 guesses with the bonds half made, and refined the lowest, which it also tried at 24 other places. Another learned potential climbed from 32 copies of the lowest tops. DFT tried 3 of the lowest paths, and a lower one may exist. Moves between sites and conformers are taken to be faster than the step. One calculator jumped between all these structures, which is the likely cause of any warning on its trajectory's energy.", "known_errors": ["Against 15 barriers of small molecules on Ru, Rh, Ir and NiAl, derived from measurements (three are those of functionals that match molecular beams, one of them RPBE), the mean absolute error was 0.41 eV (46% of the mean size) in rev-vdW-DF2, 0.50 (55%) in r²SCAN+rVV10, 0.35 (39%) in optB88-vdW and 0.16 (18%) in RPBE. On average rev-vdW-DF2 put the 7 from the gas 0.56 eV (77%) too low, the 5 splittings on the surface 0.29 eV (31%) too low and the 3 recombinations 0.28 eV (22%) too high. In rev-vdW-DF2, 29 differences between them of over 0.2 eV (0.87 on average) were 58% off, and 86% had the right sign. So rev-vdW-DF2 missed our pass mark (0.2 eV and 25%, with differences under 50% off and 85% right in sign). RPBE met it. Trends between faces are barely tested. No measured case had a halogen, a precursor or a large ligand, or was on Mo or a silicide.", "A random 162 steps were searched again on PET-MAD alone, about three times as hard and from another seed. In rev-vdW-DF2 its top was over 0.1 eV lower (about 14% of a typical barrier) in 24, and that much higher in 11. Only 10 of the lower ones were converged saddles that lead to the products, and those were at most 0.5 eV lower.", "As a test of the program alone, VASP made r²SCAN+rVV10 single points on the same structures for 1099 steps of smaller fragments without spin. Its barriers differed from our DFT code's by a mean 0.004 eV (0.6% of their mean size), and by at most 0.03."], "outcome": "The top is a saddle that was converged on DFT's forces, with a negative curvature along its mode. DFT relaxations from its two sides gave the structures before and after it. Those could stop at 0.05 eV/Å, so either may be a shelf and no true minimum. The saddle's mode hardly changes the reacting Br–Si distance, so it's mainly another motion, such as a turn, a slide or an approach to the slab.", "top_above_the_reactants_eV": {"rev-vdW-DF2": 0.09, "r²SCAN+rVV10": 0.17, "optB88-vdW": 0.22, "RPBE": 0.45, "range": "0.36 eV, 155% of their mean size (0.13 eV without RPBE)"}, "reaction_energy_eV": {"rev-vdW-DF2": -0.42, "r²SCAN+rVV10": -0.46, "optB88-vdW": -0.36, "RPBE": -0.25, "range": "0.21 eV, 56% of their mean size (0.10 eV without RPBE)", "signs": "agree"}, "rates": {"about": "By transition-state theory, at kT/h over the highest in free energy of the top and the two sides, with no tunnelling, diffusion or count of equivalent paths. Where two fragments meet, a constant is per site, and is to be multiplied by both coverages. The adsorbate's atoms vibrate harmonically on a rigid slab, with imaginary modes and those under 50 cm⁻¹ raised to that, which understates the entropy of what is loosely bound.", "°C": [200, 300, 400], "forward": {"rev-vdW-DF2_zero_point_change_to_the_top_eV": -0.02, "rev-vdW-DF2_prefactor_over_the_top_at_300_°C_per_s": "1.1e+12", "log10_rate_constant_per_s": {"rev-vdW-DF2": [11.2, 11.3, 11.5], "r²SCAN+rVV10": [10.4, 10.7, 10.9], "optB88-vdW": [9.8, 10.2, 10.5], "RPBE": [7.4, 8.2, 8.8], "range": [3.8, 3.1, 2.7], "range_without_RPBE": [1.4, 1.1, 1.0]}}, "backward": {"rev-vdW-DF2_zero_point_change_to_the_top_eV": -0.01, "rev-vdW-DF2_prefactor_over_the_top_at_300_°C_per_s": "7.6e+11", "log10_rate_constant_per_s": {"rev-vdW-DF2": [6.4, 7.4, 8.1], "r²SCAN+rVV10": [5.3, 6.4, 7.2], "optB88-vdW": [5.8, 6.9, 7.6], "RPBE": [4.5, 5.8, 6.7], "range": [1.9, 1.6, 1.4], "range_without_RPBE": [1.1, 1.0, 0.9]}}}, "in_rev-vdW-DF2": {"apart": {"SiBr3*": "Si to 1 Si", "Br*": "Br to 1 Si", "SiBr2*": "Si to 1 Mo and 1 Si"}, "along_the_path": {"before": {"eV_against_the_top_on_the_structures_mesh": 0.0, "parting_Br1–Si2_Å": 2.39, "bonded": "Br to 1 Si (×2); Si to 1 Mo and 1 Si"}, "top": {"eV_against_the_top_on_the_structures_mesh": 0.0, "parting_Br1–Si2_Å": 2.42, "bonded": "Br to 1 Si (×2); Si to 1 Mo and 1 Si"}, "after": {"eV_against_the_top_on_the_structures_mesh": -0.43, "parting_Br1–Si2_Å": 3.46, "bonded": "Br to 1 Si; Si to 1 Mo and 1 Si"}}, "at_the_top": {"bonds_to_the_slab_Å": {"Br1–Si(s)": [2.65], "Si2–Mo(s)": [2.47], "Si2–Si(s)": [2.77], "Br4–Si(s)": [2.81]}, "own_bonds_Å": {"Br1–Si2": 2.42, "Si2–Br3": 2.27, "Si2–Br4": 2.38}, "bader_charge_e": -0.42, "bader_charges_e": {"Br1": -0.54, "Si2": 1.3, "Br3": -0.63, "Br4": -0.56}, "work_function_eV": {"clean": 4.58, "with_it": 4.65}, "d_band_centre_of_the_bonded_atoms_when_clean_eV": -0.28, "largest_move_of_a_slab_atom_Å": 0.33, "wavenumbers_cm-1": "9 33 39 68 84 91 106 121 149 299 311 400", "structure_Å": "Br1 0.00 0.00 2.58; Si2 -1.87 -1.01 1.43; Br3 -3.54 0.03 2.55; Br4 -1.98 -3.10 2.56; Si(s) 0.51 0.21 -0.01; Mo(s) -1.59 -1.14 -1.03; Si(s) -2.89 -3.09 -0.09"}}, "doubts": ["Some of these results are doubtful; see the notes after them."], "notes_on_the_results": {"doubts": ["On a rigid slab the saddle has no imaginary mode, so its lowest one is left out of the rates."]}, "run_times": ["a search for a fragment's poses with the learned potential PET-MAD (88 atoms): 464 s on 16 vCPUs (AMD EPYC).", "a search for a step's saddles with the learned potential PET-MAD (88 atoms): 621 s on 16 vCPUs (AMD EPYC).", "rev-vdW-DF2 search for a saddle and its ends in our DFT code, with the learned potential PET-MAD choosing the steps, 2 runs (88 atoms): 401 to 607 s each on 16 vCPUs (AMD EPYC).", "rev-vdW-DF2 relaxation of a slab in our DFT code (84 atoms): 23 s on 16 vCPUs (AMD EPYC).", "rev-vdW-DF2 single point on a slab in our DFT code, with a search for lower electronic states, 3 runs (84 to 88 atoms): 16 to 272 s each on 16 vCPUs (AMD EPYC).", "r²SCAN+rVV10 single point on a slab in our DFT code, with a search for lower electronic states, 2 runs (84 to 88 atoms): 92 to 161 s each on 16 vCPUs (AMD EPYC).", "optB88-vdW single point on a slab in our DFT code, with a search for lower electronic states, 2 runs (84 to 88 atoms): 29 to 42 s each on 16 vCPUs (AMD EPYC).", "RPBE single point on a slab in our DFT code, with a search for lower electronic states, 2 runs (84 to 88 atoms): 41 s each on 16 vCPUs (AMD EPYC).", "searches for saddles and their ends with a learned potential, and not DFT (88 atoms): 11 s on one shared H100.", "rev-vdW-DF2 force constants of an adsorbate by finite differences in our DFT code (88 atoms): 335 s on 16 vCPUs (AMD EPYC)."]}